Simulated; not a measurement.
{"material": "amorphous SiO₂/largely crystalline HfO₂ with an oxide layer of Na", "family": "dipole layers between amorphous silica and largely crystalline hafnia", "design": {"dopant": "Na", "codopant": null, "share": 50}, "added_cations_1e14_per_cm2": {"Na": 7.26}, "method": "Learned potentials made this structure. NEP89 quenched the two films, and PET-MAD relaxed them, and then, with every mass set to 25 u, melted the middle of the stack at 5000 K, held it at 3200 K for 4.5 ps, cooled it to 1400 K in 9 ps and then to 100 K, and relaxed it. r²SCAN at 500 eV (PAW, Γ point, dipole correction) then relaxed it for up to 12 steps, towards 0.12 eV/Å. Atoms tagged 0 stayed where the potentials put them, and those tagged 2 moved as one body. The undoped stacks' and crystalline oxides' values were calculated beforehand in the DFT code, with the same PAW files. A threshold shift is the vacuum step of a blank, which is the same stack with a layer of HfO₂, less this stack's.", "check_against_measurements": "This method missed its check: for six elements, differences between mean shifts were 0.32 V off, where 0.25 was allowed and predicting no change gives 0.44. That supports a large change's direction, and not its size. The other quantities are unchecked. No measured shift was compared for Na.", "limits": "There is no silicon channel, gate metal or fixed charge, and the layer was put at the interface by hand. The potentials have no explicit long-range electrostatics. PET-MAD's energies favour large dipoles more than r²SCAN's do, so it probably exaggerates differences between layers. The slab's free faces can set its gap. The melt's height is fixed by an assumed volume for each oxide, which the added thickness mostly repeats.", "note": "This is one small glass. Its step scatters from glass to glass by 0.6 to 1.2 V, depending on the layer, so only the mean of many is a prediction. A state's shares are as the DFT code divides it among the atoms, and another division would give other shares.", "zero_of_the_shifts": "The blank only adds HfO₂ to HfO₂, which should shift nothing, yet its vacuum step lies 0.26 ± 0.05 V from that of the stack with no layer, for an unknown cause. So the zero of these shifts is unsure by about that much, and those from the blank were mostly more negative than the measured ones.", "threshold_shift_of_all_cells_V": {"mean": -1.595, "standard_error": 0.097, "cells": 127, "mean_from_the_stack_with_no_layer": -1.33}, "r2SCAN": {"vacuum_step_hafnia_less_silica_eV": 0.86, "slab_gap_eV": 2.812, "highest_filled_state_shares": {"Si": 0.0, "O": 0.95, "Hf": 0.05, "Na": 0.0}, "lowest_empty_state_shares": {"Si": 0.17, "O": 0.62, "Hf": 0.01, "Na": 0.21}, "threshold_shift_V": -3.262, "largest_force_left_eV_per_angstrom": 0.097, "dopants": {"Na": {"effective_coordination_number": 3.58, "oxygen_bond_angstrom": 2.364, "share_of_its_oxygens_on_Si": 0.72, "share_of_its_oxygens_on_Hf": 0.48}}, "Si_O_Si_bridges": 40, "oxygens_on_one_Si": 16, "O_O_bonds": 0}, "structure_from_the_learned_potentials": {"cell_angstrom": [10.5, 10.5, 28.0], "elements": "Si O O O O O Si Si Si O O Si O O O O Si O Si O O Si Si O O O Si O O Si O O Si Si O Si O Si O O Si Si Si O O O O O Si O O O O O O O O O Si O O O Si O Si O Si O O O Si O Hf Hf Hf O O O O O O O O O O O O Hf Hf Hf O O Hf Hf Hf O Hf Hf O Hf Hf O O O O O Hf O O O Hf Hf O Hf O O O Hf O Hf O O O O O O O O Hf O O O O O O Hf Hf Hf O Hf O O O O Na Na O Na Na Na O Na Na O Na O", "tags": "111000101110100101011000000101000111100011001001010100101011011010010101222211222112211111121122212121211122111121112212211112222212212122211122111111111111", "positions_angstrom": [[8.331, 5.873, 11.132], [8.818, 5.075, 9.75], [4.626, 0.517, 9.905], [1.648, 9.165, 5.515], [3.771, 7.743, 5.138], [7.476, 1.032, 5.778], [2.883, 8.064, 13.941], [8.667, 5.42, 8.192], [7.482, 4.099, 13.618], [1.677, 7.497, 14.81], [4.693, 2.933, 11.279], [5.131, 8.196, 5.925], [7.622, 8.959, 12.087], [7.151, 5.95, 8.072], [3.136, 3.356, 7.081], [2.908, 2.744, 17.026], [9.757, 3.975, 6.169], [7.995, 4.602, 12.103], [4.71, 3.02, 7.053], [0.662, 2.989, 15.954], [1.853, 4.183, 9.325], [0.182, 9.459, 6.132], [2.316, 7.725, 5.834], [6.136, 0.165, 7.801], [9.752, 8.157, 5.794], [8.655, 4.036, 7.358], [6.038, 0.501, 6.241], [2.266, 9.478, 10.873], [9.465, 2.635, 5.364], [2.253, 3.403, 15.668], [4.958, 1.707, 6.115], [1.26, 6.576, 5.415], [10.224, 6.617, 5.979], [3.399, 8.337, 11.194], [1.268, 1.044, 12.4], [5.222, 2.094, 10.068], [3.933, 6.649, 17.293], [5.891, 5.716, 7.083], [1.317, 1.88, 8.382], [0.708, 3.971, 6.886], [6.112, 0.052, 9.37], [7.705, 1.052, 14.274], [0.189, 0.71, 8.541], [9.818, 6.382, 7.551], [9.129, 8.124, 14.039], [0.458, 9.828, 7.707], [9.933, 0.17, 5.416], [6.802, 1.404, 10.083], [9.016, 1.282, 6.132], [2.937, 7.349, 12.409], [6.062, 6.858, 5.909], [0.054, 0.338, 10.103], [9.345, 1.273, 7.753], [4.539, 5.926, 7.974], [3.484, 7.454, 9.824], [2.402, 7.455, 7.444], [6.836, 6.695, 10.992], [9.585, 5.311, 5.241], [0.961, 10.304, 11.447], [7.388, 2.435, 13.419], [4.741, 8.423, 7.495], [4.98, 8.64, 11.546], [8.994, 9.22, 12.922], [5.104, 2.772, 8.597], [6.518, 8.298, 11.154], [5.697, 9.625, 5.418], [1.774, 3.389, 7.952], [9.504, 6.89, 11.314], [5.662, 4.224, 6.483], [6.356, 0.165, 14.223], [3.788, 7.325, 8.251], [6.77, 9.116, 9.744], [4.376, 4.521, 22.423], [7.876, 9.774, 22.441], [6.125, 1.857, 21.326], [7.876, 0.742, 21.048], [2.509, 7.374, 19.209], [8.879, 8.816, 16.787], [6.127, 8.479, 22.81], [4.376, 3.268, 20.838], [7.879, 8.523, 20.855], [6.02, 4.636, 13.893], [3.353, 9.839, 18.632], [6.123, 5.668, 22.855], [6.122, 0.422, 22.862], [5.482, 1.387, 16.433], [5.641, 1.818, 18.969], [1.968, 6.259, 17.262], [4.474, 8.051, 18.598], [9.496, 4.179, 16.407], [6.325, 7.426, 19.164], [4.376, 0.741, 21.041], [10.289, 7.958, 15.641], [1.166, 2.711, 18.355], [4.375, 9.775, 22.438], [0.875, 0.742, 21.041], [0.875, 4.522, 22.428], [7.034, 1.964, 17.555], [4.378, 8.52, 20.854], [5.026, 9.839, 15.488], [7.874, 4.521, 22.426], [2.659, 2.513, 14.37], [2.625, 0.425, 22.859], [8.822, 0.3, 13.341], [5.501, 9.134, 17.202], [2.55, 4.969, 15.66], [2.627, 7.111, 21.335], [9.622, 3.229, 22.801], [7.808, 0.253, 18.114], [1.092, 4.68, 18.115], [3.974, 1.158, 17.923], [1.36, 9.251, 18.903], [9.628, 8.481, 22.811], [8.163, 8.603, 18.731], [9.664, 2.342, 18.039], [9.892, 9.785, 18.98], [7.876, 5.996, 21.043], [9.625, 1.86, 21.33], [1.099, 8.155, 17.276], [9.627, 7.112, 21.336], [2.627, 5.67, 22.856], [3.274, 0.193, 15.879], [4.352, 8.065, 14.635], [9.328, 7.139, 19.206], [1.14, 0.614, 17.793], [2.627, 3.229, 22.793], [0.871, 3.269, 20.844], [9.626, 0.424, 22.862], [2.626, 1.858, 21.324], [7.875, 3.269, 20.841], [8.306, 1.396, 15.743], [9.625, 5.669, 22.856], [0.877, 5.994, 21.042], [0.259, 10.209, 15.377], [0.876, 8.52, 20.854], [9.696, 0.34, 17.181], [0.875, 9.776, 22.437], [6.126, 7.112, 21.334], [6.124, 3.227, 22.795], [1.807, 0.599, 14.511], [2.729, 1.96, 19.313], [7.698, 3.907, 17.242], [4.377, 5.994, 21.037], [2.626, 8.482, 22.808], [7.691, 5.199, 19.039], [4.928, 2.505, 13.68], [10.213, 6.043, 16.291], [2.353, 2.702, 11.033], [0.848, 5.872, 10.291], [5.126, 5.145, 11.812], [10.355, 9.267, 12.009], [9.395, 8.61, 9.834], [4.864, 5.812, 15.457], [2.658, 9.629, 13.518], [8.51, 2.129, 11.377], [8.711, 4.33, 14.62]]}, "structure_after_r2SCAN": {"cell_angstrom": [10.5, 10.5, 28.0], "elements": "Si O O O O O Si Si Si O O Si O O O O Si O Si O O Si Si O O O Si O O Si O O Si Si O Si O Si O O Si Si Si O O O O O Si O O O O O O O O O Si O O O Si O Si O Si O O O Si O Hf Hf Hf O O O O O O O O O O O O Hf Hf Hf O O Hf Hf Hf O Hf Hf O Hf Hf O O O O O Hf O O O Hf Hf O Hf O O O Hf O Hf O O O O O O O O Hf O O O O O O Hf Hf Hf O Hf O O O O Na Na O Na Na Na O Na Na O Na O", "tags": "111000101110100101011000000101000111100011001001010100101011011010010101222211222112211111121122212121211122111121112212211112222212212122211122111111111111", "positions_angstrom": [[8.47, 5.926, 11.139], [8.816, 5.092, 9.746], [4.685, 0.548, 9.938], [1.648, 9.165, 5.515], [3.771, 7.743, 5.138], [7.476, 1.032, 5.778], [2.931, 8.236, 13.958], [8.667, 5.42, 8.192], [7.626, 4.234, 13.662], [1.796, 7.628, 14.906], [4.808, 3.004, 11.286], [5.131, 8.196, 5.925], [7.789, 9.113, 11.954], [7.151, 5.95, 8.072], [3.136, 3.356, 7.081], [2.99, 2.935, 16.954], [9.757, 3.975, 6.169], [8.12, 4.686, 12.125], [4.71, 3.02, 7.053], [0.75, 3.148, 15.826], [1.868, 4.201, 9.316], [0.182, 9.459, 6.132], [2.316, 7.725, 5.834], [6.136, 0.165, 7.801], [9.752, 8.157, 5.794], [8.655, 4.036, 7.358], [6.038, 0.501, 6.241], [2.366, 9.559, 10.848], [9.465, 2.635, 5.364], [2.331, 3.595, 15.593], [4.958, 1.707, 6.115], [1.26, 6.576, 5.415], [10.224, 6.617, 5.979], [3.48, 8.407, 11.2], [1.346, 1.201, 12.329], [5.278, 2.126, 10.08], [3.998, 6.91, 17.208], [5.891, 5.716, 7.083], [1.317, 1.88, 8.382], [0.708, 3.971, 6.886], [6.158, 0.086, 9.372], [7.829, 1.196, 14.261], [0.189, 0.71, 8.541], [9.818, 6.382, 7.551], [9.124, 8.304, 14.039], [0.458, 9.828, 7.707], [9.933, 0.17, 5.416], [6.862, 1.442, 10.048], [9.016, 1.282, 6.132], [2.989, 7.473, 12.439], [6.062, 6.858, 5.909], [0.102, 0.332, 10.1], [9.345, 1.273, 7.753], [4.539, 5.926, 7.974], [3.516, 7.493, 9.83], [2.402, 7.455, 7.444], [6.993, 6.782, 11.019], [9.585, 5.311, 5.241], [1.076, 10.394, 11.461], [7.47, 2.578, 13.441], [4.741, 8.423, 7.495], [5.08, 8.664, 11.532], [9.089, 9.39, 12.909], [5.104, 2.772, 8.597], [6.632, 8.374, 11.141], [5.697, 9.625, 5.418], [1.774, 3.389, 7.952], [9.689, 6.892, 11.278], [5.662, 4.224, 6.483], [6.523, 0.253, 14.205], [3.788, 7.325, 8.251], [6.799, 9.135, 9.692], [4.474, 4.751, 22.393], [7.975, 10.004, 22.411], [6.224, 2.087, 21.296], [7.974, 0.972, 21.019], [2.588, 7.588, 19.16], [8.946, 9.052, 16.764], [6.226, 8.709, 22.78], [4.476, 3.498, 20.808], [7.978, 8.753, 20.826], [6.166, 4.794, 13.922], [3.454, 10.048, 18.571], [6.222, 5.898, 22.826], [6.221, 0.652, 22.832], [5.579, 1.578, 16.363], [5.721, 2.054, 18.903], [2.045, 6.51, 17.14], [4.554, 8.256, 18.576], [9.654, 4.386, 16.448], [6.405, 7.626, 19.135], [4.474, 0.971, 21.011], [10.334, 8.191, 15.636], [1.275, 2.925, 18.339], [4.474, 10.005, 22.408], [0.974, 0.972, 21.012], [0.974, 4.752, 22.398], [7.127, 2.186, 17.514], [4.477, 8.75, 20.825], [5.157, 10.025, 15.488], [7.973, 4.751, 22.397], [2.769, 2.714, 14.288], [2.724, 0.655, 22.829], [8.932, 0.482, 13.274], [5.636, 9.33, 17.194], [2.66, 5.156, 15.582], [2.726, 7.341, 21.305], [9.721, 3.459, 22.772], [7.908, 0.507, 18.117], [1.115, 4.872, 17.924], [4.06, 1.381, 17.892], [1.452, 9.464, 18.883], [9.727, 8.711, 22.782], [8.234, 8.829, 18.719], [9.782, 2.576, 17.976], [9.991, 10.004, 18.947], [7.975, 6.226, 21.013], [9.724, 2.09, 21.3], [1.149, 8.39, 17.253], [9.726, 7.342, 21.306], [2.726, 5.9, 22.826], [3.377, 0.367, 15.78], [4.427, 8.31, 14.581], [9.405, 7.372, 19.161], [1.245, 0.842, 17.767], [2.726, 3.459, 22.764], [0.97, 3.499, 20.814], [9.726, 0.654, 22.833], [2.724, 2.088, 21.295], [7.974, 3.499, 20.811], [8.412, 1.553, 15.72], [9.724, 5.899, 22.826], [0.976, 6.224, 21.012], [0.338, 10.406, 15.355], [0.975, 8.75, 20.824], [9.799, 0.555, 17.17], [0.974, 10.006, 22.407], [6.225, 7.342, 21.305], [6.223, 3.457, 22.765], [1.876, 0.806, 14.501], [2.846, 2.182, 19.274], [7.821, 4.123, 17.214], [4.476, 6.224, 21.008], [2.724, 8.712, 22.778], [7.715, 5.46, 18.996], [5.063, 2.673, 13.883], [10.259, 6.287, 16.226], [2.462, 2.933, 11.278], [1.067, 5.972, 10.369], [5.355, 5.171, 11.833], [10.486, 9.356, 12.058], [9.519, 8.671, 9.964], [4.991, 6.035, 15.426], [2.564, 9.754, 13.486], [8.578, 2.195, 11.414], [8.866, 4.464, 14.631]]}, "run_times": ["melt and quench of 2 cells with the learned potential PET-MAD, 64 runs (156 atoms): 2,113 to 5,849 s each on 4 vCPUs (AMD EPYC, Intel Xeon).", "r²SCAN relaxation, 127 runs (156 atoms): 108 to 734 s each on 16 vCPUs (AMD EPYC, Intel Xeon).", "HSE06 single point, 4 runs (156 atoms): 373 to 751 s each on 16 vCPUs (AMD EPYC, Intel Xeon)."]}